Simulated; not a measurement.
{"formula": "Sr3Rh2O7", "space_group": "I4/mmm", "property": "magnetic ground state among collinear orders", "method": {"name": "r²SCAN", "program": "dft", "known_error": "On oxides and halides that come out as metals without a U in our tests, it told rightly whether a magnet has a net moment or is an antiferromagnet in 25 of 44, and gave moments to 32 of 38 that have no magnetic order. Its competing phases and elements may have used any of our builds. Put on one zero, their energies agreed within 0.13 meV per atom in nine of ten, but about one magnetic run in fifty ended in another state."}, "notes": ["The moments are spins alone, and a site's is that within a sphere whose radius is about 0.4 of its atom's shortest bond. That holds only a third to three quarters of a 4d or 5d ion's spin.", "A label such as O1 counts that element's sites, in the structure's order.", "Without a U, r²SCAN can turn an insulating oxide or halide with moments into a metal.", "r²SCAN can give a metal moments that are too large, or that the real one lacks, and can choose the wrong order."], "caution": "Some of these results are doubtful; see the notes after them.", "structure": {"cell": {"a": 3.902, "c": 20.579}, "sites": [["Sr", "2a", 0, 0, 0], ["Sr", "4e", 0, 0, 0.1846], ["Rh", "4e", 0, 0, 0.4007], ["O", "2b", 0, 0, 0.5], ["O", "4e", 0, 0, 0.3032], ["O", "8g", 0, 0.5, 0.0974]], "relaxed_in": "r²SCAN", "starting_structure": "a calculated one from the Alexandria database"}, "values": {"magnetic_order": "ferromagnetic", "kind_of_order_is_decided_in_this_method": false, "net_moment_μB_per_formula_unit": 2.19, "magnetisation_T": 0.16, "site_moments_μB": {"Rh": 0.58, "O1": 0.04, "O3": 0.16}, "spin_polarisation_at_fermi_level_percent": -91, "list_of_orders": [{"order": "parallel spins", "energy_meV_per_magnetic_atom": 0}, {"order": "spins opposed in none of the Rh–Rh pairs at 3.90 Å, none at 4.09 Å and all at 6.79 Å", "energy_meV_per_magnetic_atom": 0.2}, {"order": "spins opposed in none of the Rh–Rh pairs at 3.90 Å, all at 4.09 Å and all at 6.79 Å", "energy_meV_per_magnetic_atom": 0.9}, {"order": "spins opposed in none of the Rh–Rh pairs at 3.90 Å, all at 4.09 Å and none at 6.79 Å", "energy_meV_per_magnetic_atom": 2.4}]}, "ground_state": {"method": "r²SCAN", "program": "dft", "energy_above_hull_meV_per_atom": 36}, "notes_on_the_results": {"notes": ["By their coarse meshes of k-points, the list's energies can be several meV off.", "The polarisation is averaged over about 0.1 eV, and is negative since it favours the minority spin.", "Another structure of this formula, one from the Materials Project in space group Ccce, lies 27 meV per atom below the crystal.", "The magnetic order is undecided, since the lowest states are too close to rank with confidence. One of them has opposed spins and no net moment, and the values are for another. The pairs that O bridges at over 140° are Rh–O–Rh at 3.90 Å (178°) and 4.09 Å (180°).", "This is the lowest state found from 14 collinear starts. The list's distances and energies, per Rh, are from rougher runs with fewer k-points, on the structure relaxed from parallel spins. With the full k-points, and relaxed only where that promised a gain, the best other state lies 0.3 meV per Rh higher. The list leaves out further states, from +38 up.", "The ground state leaves out spin–orbit coupling, which is strong on Rh, and can change or remove the moments, and with them the order and any gap."]}}